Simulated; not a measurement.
{"material": "monolayer Bi₂Se₃ on Mo(110)", "family": "contacts to monolayer semiconductors", "design": {"channel": "Bi2Se3", "contact": "Mo", "face": null}, "system": "monolayer Bi₂Se₃ on Mo(110)", "channel": "Bi₂Se₃", "contact": "Mo", "contact_structure": "bcc", "contact_face": "(110)", "method": "One unstrained sheet on a slab of the contact, relaxed in r²SCAN+rVV10 by our DFT code, with 0.1 eV of Gaussian smearing, from a structure that the learned potential PET-MAD had chosen and relaxed. The Fermi level and the electrostatic potential are from r²SCAN+rVV10 single points in our DFT code. The work of separation is from r²SCAN+rVV10 single points on the whole and its two parts, in our DFT code. The free sheet's HSE06 band edges, from our DFT code, with spin–orbit shifts from HSE06 runs with and without the coupling in our DFT code, are placed by the electrostatic potential at the sheet's innermost atoms. The values are the cells' weighted mean. The check against measurements used spin–orbit shifts from r²SCAN+rVV10 in VASP, and wasn't repeated with the shifts that are used here.", "check_against_measurements": {"summary": "Against published spectra of 18 monolayers on clean conductors (such as those of Bruix et al.), hole barriers were 0.20 eV off (root mean square, and 0.64 at worst), and the change from one channel to another 0.13 eV off, while three monolayer transistors' electron barriers (Xing et al. and Liu et al.) were 0.16 to 0.63 eV under the calculated ones. The change from one contact to another is much less sure: in those spectra it was 0.23 eV off, no better than predicting no change (0.20), and in devices, mostly of thicker flakes that were calculated as one sheet, it was 0.34 eV off against 0.42, a gain that rests on one laboratory's series, with only 5 of 14 large calculated changes measured at half their size or more. One more measured contact gave no result, as its relaxation didn't settle. A later comparison, with one spectrum each of MoSSe, WSSe, PtTe₂, phosphorene, arsenene and PbI₂ (such as that of Sakano et al.), was worse: their hole barriers were 0.38 eV off (0.73 for phosphorene), and a change of channel 0.41 eV, against 0.73 for predicting none. Beyond those, only the dichalcogenides of Mo and W, PtSe₂, InSe and GaSe were compared. The other properties, the metallic compounds and most of the other contacts weren't.", "properties": {"electron barrier": {"bar": "missed, with an error of 0.23 eV in a change of contact in spectra, against 0.20 for predicting no change, though it met the bar in devices and, over all the spectra, for a change of channel", "least_change_taken_as_resolved": "0.45 eV"}, "hole barrier": {"bar": "missed, with an error of 0.23 eV in a change of contact in spectra, against 0.20 for predicting no change, though it met the bar in devices and, over all the spectra, for a change of channel", "least_change_taken_as_resolved": "0.45 eV"}}, "failed": {"a barrier's change between two contacts, against spectra": "an error in a change of 0.23 eV, against a bar of 0.40 and 0.20 for predicting no change, though it beat that against devices"}}, "limits": "This is an ideal, clean and static contact to an undoped sheet, unlike a metal that is evaporated straight onto one. The free sheet's edges are moved rigidly, which leaves out the contact's screening of the gap and the mixing of their states. Barriers read from transistors can be far lower. Only pure Fe, Co and Ni have spin, and no charge density wave is looked for, though a contact's free top layer can relax into one. The sheet can shift one thin slab's work function by up to about 0.3 eV.", "caution": "Some of these results are doubtful; see the notes after them.", "definitions": "The electron barrier is the sheet's conduction edge less the Fermi level, and the hole barrier the Fermi level less its valence edge. The spacing is between the two facing planes of atoms. The work of separation parts the two without letting either relax.", "free_sheet": {"structure": "quintuple layer", "lattice_A": [4.129, 4.129], "ionisation_energy_eV": 6.283, "electron_affinity_eV": 5.511}, "values": {"electron_barrier_eV": -0.562, "hole_barrier_eV": 1.333, "work_function_of_slab_underside_eV": 4.658, "vacuum_level_change_on_adding_sheet_eV": 0.421, "rigid_work_of_separation_J_per_m2": 4.862, "spacing_between_outer_planes_A": 1.959}, "cells": [{"contact_thickness": "4 planes", "contact_strains": [0.0285, -0.0267], "area_A2": 132.91, "weight": 0.5, "values": {"electron_barrier_eV": -0.554, "hole_barrier_eV": 1.326, "work_function_of_slab_underside_eV": 4.639, "vacuum_level_change_on_adding_sheet_eV": 0.447, "rigid_work_of_separation_J_per_m2": 4.86, "spacing_between_outer_planes_A": 1.96}, "largest_force_eV_per_A": 0.016, "structure_from_learned_potential": {"cell_A": [[-2.065, 10.729, 0.0], [-12.388, 0.0, 0.0], [0.0, 0.0, 30.604]], "symbols": ["Bi", "Bi", "Se", "Se", "Se", "Bi", "Bi", "Se", "Se", "Se", "Bi", "Bi", "Se", "Se", "Se", "Bi", "Bi", "Se", "Se", "Se", "Bi", "Bi", "Se", "Se", "Se", "Bi", "Bi", "Se", "Se", "Se", "Bi", "Bi", "Se", "Se", "Se", "Bi", "Bi", "Se", "Se", "Se", "Bi", "Bi", "Se", "Se", "Se", "Mo", "Mo", "Mo", "Mo", "Mo", "Mo", "Mo", "Mo", "Mo", "Mo", "Mo", "Mo", "Mo", "Mo", "Mo", "Mo", "Mo", "Mo", "Mo", "Mo", "Mo", "Mo", "Mo", "Mo", "Mo", "Mo", "Mo", "Mo", "Mo", "Mo", "Mo", "Mo", "Mo", "Mo", "Mo", "Mo", "Mo", "Mo", "Mo", "Mo", "Mo", "Mo", "Mo", "Mo", "Mo", "Mo", "Mo", "Mo", "Mo", "Mo", "Mo", "Mo", "Mo", "Mo", "Mo", "Mo", "Mo", "Mo", "Mo", "Mo", "Mo", "Mo", "Mo", "Mo", "Mo", "Mo", "Mo", "Mo", "Mo", "Mo", "Mo", "Mo", "Mo", "Mo", "Mo", "Mo"], "positions_A": [[-10.957, 9.689, 21.899], [-7.587, 10.083, 15.999], [-11.089, 12.154, 19.532], [-10.375, 9.089, 15.556], [-8.927, 10.758, 23.548], [-12.996, 13.319, 21.975], [-11.464, 14.285, 17.765], [-12.915, 15.64, 19.722], [-11.836, 11.887, 15.478], [-11.006, 14.608, 23.526], [-15.127, 16.791, 22.131], [-12.943, 18.091, 18.456], [-15.139, 19.071, 19.969], [-14.738, 17.188, 15.47], [-13.116, 18.174, 23.484], [-6.932, 9.652, 21.955], [-2.896, 11.369, 17.651], [-6.947, 12.129, 20.062], [-5.306, 7.935, 15.508], [-4.843, 10.856, 23.432], [-8.922, 13.245, 22.014], [-6.178, 13.965, 18.162], [-8.926, 15.663, 20.312], [-8.759, 13.249, 15.558], [-7.005, 14.381, 23.575], [-10.966, 16.895, 21.868], [-8.297, 16.167, 17.712], [-10.959, 19.256, 19.793], [-11.198, 16.746, 15.571], [-8.933, 18.076, 23.51], [-2.693, 9.725, 21.943], [-0.088, 10.32, 17.992], [-2.778, 12.164, 20.242], [-2.049, 9.22, 15.503], [-0.52, 11.02, 23.484], [-4.932, 13.214, 21.884], [-1.861, 14.016, 16.14], [-4.788, 15.694, 19.865], [-5.231, 12.588, 15.4], [-2.662, 14.407, 23.535], [-6.847, 16.849, 22.014], [-5.718, 17.796, 18.206], [-6.772, 19.28, 20.178], [-5.818, 15.798, 15.525], [-4.674, 17.987, 23.604], [-11.714, 10.104, 13.618], [-8.978, 9.619, 13.492], [-6.344, 9.059, 13.539], [-3.615, 8.49, 13.592], [-13.309, 7.947, 13.552], [-10.644, 7.26, 13.821], [-7.796, 6.77, 13.542], [-5.156, 6.177, 13.648], [-2.292, 5.684, 13.571], [-12.1, 4.985, 13.524], [-9.384, 4.528, 13.531], [-6.639, 3.97, 13.525], [-3.908, 3.458, 13.557], [-1.212, 2.792, 13.572], [-10.934, 2.261, 13.594], [-8.158, 1.717, 13.584], [-5.396, 1.173, 13.745], [-2.686, 0.501, 13.443], [-0.036, 0.022, 13.528], [-10.269, 0.847, 11.372], [-7.553, 0.282, 11.372], [-6.901, 10.446, 11.372], [-4.184, 9.882, 11.372], [-13.856, 9.317, 11.372], [-11.139, 8.752, 11.372], [-8.422, 8.188, 11.372], [-5.705, 7.623, 11.372], [-2.988, 7.058, 11.372], [-12.66, 6.494, 11.372], [-9.943, 5.929, 11.372], [-7.227, 5.364, 11.372], [-4.51, 4.8, 11.372], [-1.793, 4.235, 11.372], [-11.465, 3.67, 11.372], [-8.748, 3.106, 11.372], [-6.031, 2.541, 11.372], [-3.314, 1.976, 11.372], [-0.598, 1.412, 11.372], [-10.867, 2.259, 9.117], [-8.15, 1.694, 9.117], [-5.434, 1.129, 9.117], [-2.717, 0.565, 9.117], [0.0, 0.0, 9.117], [-11.736, 10.164, 9.117], [-9.02, 9.599, 9.117], [-6.303, 9.035, 9.117], [-3.586, 8.47, 9.117], [-13.258, 7.905, 9.117], [-10.541, 7.341, 9.117], [-7.824, 6.776, 9.117], [-5.108, 6.211, 9.117], [-2.391, 5.647, 9.117], [-12.062, 5.082, 9.117], [-9.346, 4.517, 9.117], [-6.629, 3.953, 9.117], [-3.912, 3.388, 9.117], [-1.195, 2.823, 9.117], [-11.465, 3.67, 7.0], [-8.748, 3.106, 7.0], [-6.031, 2.541, 7.0], [-3.314, 1.976, 7.0], [-0.598, 1.412, 7.0], [-10.269, 0.847, 7.0], [-7.553, 0.282, 7.0], [-6.901, 10.446, 7.0], [-4.184, 9.882, 7.0], [-13.856, 9.317, 7.0], [-11.139, 8.752, 7.0], [-8.422, 8.188, 7.0], [-5.705, 7.623, 7.0], [-2.988, 7.058, 7.0], [-12.66, 6.494, 7.0], [-9.943, 5.929, 7.0], [-7.227, 5.364, 7.0], [-4.51, 4.8, 7.0], [-1.793, 4.235, 7.0]]}, "structure_after_dft": {"cell_A": [[-2.065, 10.729, 0.0], [-12.388, 0.0, 0.0], [0.0, 0.0, 30.604]], "symbols": ["Bi", "Bi", "Se", "Se", "Se", "Bi", "Bi", "Se", "Se", "Se", "Bi", "Bi", "Se", "Se", "Se", "Bi", "Bi", "Se", "Se", "Se", "Bi", "Bi", "Se", "Se", "Se", "Bi", "Bi", "Se", "Se", "Se", "Bi", "Bi", "Se", "Se", "Se", "Bi", "Bi", "Se", "Se", "Se", "Bi", "Bi", "Se", "Se", "Se", "Mo", "Mo", "Mo", "Mo", "Mo", "Mo", "Mo", "Mo", "Mo", "Mo", "Mo", "Mo", "Mo", "Mo", "Mo", "Mo", "Mo", "Mo", "Mo", "Mo", "Mo", "Mo", "Mo", "Mo", "Mo", "Mo", "Mo", "Mo", "Mo", "Mo", "Mo", "Mo", "Mo", "Mo", "Mo", "Mo", "Mo", "Mo", "Mo", "Mo", "Mo", "Mo", "Mo", "Mo", "Mo", "Mo", "Mo", "Mo", "Mo", "Mo", "Mo", "Mo", "Mo", "Mo", "Mo", "Mo", "Mo", "Mo", "Mo", "Mo", "Mo", "Mo", "Mo", "Mo", "Mo", "Mo", "Mo", "Mo", "Mo", "Mo", "Mo", "Mo", "Mo", "Mo", "Mo", "Mo"], "positions_A": [[-11.564, 9.835, 21.942], [-7.254, 10.308, 15.86], [-11.669, 12.231, 20.064], [-10.368, 9.072, 15.589], [-9.484, 11.002, 23.522], [-13.612, 13.344, 22.09], [-11.824, 15.12, 18.055], [-13.726, 15.717, 20.058], [-11.732, 11.978, 15.531], [-11.546, 14.652, 23.571], [-15.707, 16.976, 22.254], [-13.178, 17.84, 18.367], [-15.741, 19.344, 20.082], [-14.736, 17.155, 15.457], [-13.642, 18.204, 23.648], [-7.468, 9.849, 22.027], [-2.901, 11.347, 17.662], [-7.496, 12.285, 20.051], [-5.322, 7.903, 15.473], [-5.454, 11.023, 23.536], [-9.483, 13.454, 21.945], [-6.268, 13.908, 18.294], [-9.574, 15.835, 20.136], [-8.493, 13.265, 15.476], [-7.532, 14.649, 23.55], [-11.647, 17.025, 22.008], [-8.399, 16.018, 17.655], [-11.599, 19.329, 19.989], [-11.105, 16.763, 15.453], [-9.492, 18.228, 23.518], [-3.286, 9.9, 21.775], [-0.118, 10.384, 18.26], [-3.329, 12.349, 20.177], [-2.003, 9.248, 15.491], [-1.251, 11.006, 23.554], [-5.492, 13.378, 22.09], [-1.764, 13.961, 16.046], [-5.212, 15.828, 19.986], [-4.742, 12.768, 15.455], [-3.373, 14.595, 23.657], [-7.451, 17.07, 21.94], [-6.024, 17.919, 18.295], [-7.441, 19.422, 20.004], [-5.804, 15.84, 15.547], [-5.406, 18.211, 23.571], [-11.66, 10.159, 13.681], [-8.966, 9.603, 13.532], [-6.302, 9.042, 13.474], [-3.61, 8.497, 13.56], [-13.316, 7.938, 13.534], [-10.613, 7.334, 13.756], [-7.749, 6.77, 13.458], [-5.075, 6.15, 13.607], [-2.292, 5.692, 13.55], [-12.103, 5.034, 13.454], [-9.395, 4.532, 13.468], [-6.666, 3.97, 13.444], [-3.918, 3.426, 13.642], [-1.171, 2.808, 13.525], [-10.864, 2.234, 13.536], [-8.123, 1.737, 13.555], [-5.5, 1.114, 13.51], [-2.78, 0.564, 13.478], [-0.05, -0.016, 13.44], [-10.269, 0.847, 11.332], [-7.553, 0.282, 11.332], [-6.901, 10.446, 11.332], [-4.184, 9.882, 11.332], [-13.856, 9.317, 11.332], [-11.139, 8.752, 11.332], [-8.422, 8.188, 11.332], [-5.705, 7.623, 11.332], [-2.988, 7.058, 11.332], [-12.66, 6.494, 11.332], [-9.943, 5.929, 11.332], [-7.227, 5.364, 11.332], [-4.51, 4.8, 11.332], [-1.793, 4.235, 11.332], [-11.465, 3.67, 11.332], [-8.748, 3.106, 11.332], [-6.031, 2.541, 11.332], [-3.314, 1.976, 11.332], [-0.598, 1.412, 11.332], [-10.867, 2.259, 9.107], [-8.15, 1.694, 9.107], [-5.434, 1.129, 9.107], [-2.717, 0.565, 9.107], [0.0, 0.0, 9.107], [-11.736, 10.164, 9.107], [-9.02, 9.599, 9.107], [-6.303, 9.035, 9.107], [-3.586, 8.47, 9.107], [-13.258, 7.905, 9.107], [-10.541, 7.341, 9.107], [-7.824, 6.776, 9.107], [-5.108, 6.211, 9.107], [-2.391, 5.647, 9.107], [-12.062, 5.082, 9.107], [-9.346, 4.517, 9.107], [-6.629, 3.953, 9.107], [-3.912, 3.388, 9.107], [-1.195, 2.823, 9.107], [-11.465, 3.67, 6.994], [-8.748, 3.106, 6.994], [-6.031, 2.541, 6.994], [-3.314, 1.976, 6.994], [-0.598, 1.412, 6.994], [-10.269, 0.847, 6.994], [-7.553, 0.282, 6.994], [-6.901, 10.446, 6.994], [-4.184, 9.882, 6.994], [-13.856, 9.317, 6.994], [-11.139, 8.752, 6.994], [-8.422, 8.188, 6.994], [-5.705, 7.623, 6.994], [-2.988, 7.058, 6.994], [-12.66, 6.494, 6.994], [-9.943, 5.929, 6.994], [-7.227, 5.364, 6.994], [-4.51, 4.8, 6.994], [-1.793, 4.235, 6.994]]}}, {"contact_thickness": "5 planes", "contact_strains": [0.0285, -0.0267], "area_A2": 132.91, "weight": 0.5, "values": {"electron_barrier_eV": -0.569, "hole_barrier_eV": 1.341, "work_function_of_slab_underside_eV": 4.677, "vacuum_level_change_on_adding_sheet_eV": 0.394, "rigid_work_of_separation_J_per_m2": 4.864, "spacing_between_outer_planes_A": 1.959}, "largest_force_eV_per_A": 0.021, "structure_from_learned_potential": {"cell_A": [[-2.065, 10.729, 0.0], [-12.388, 0.0, 0.0], [0.0, 0.0, 32.991]], "symbols": ["Bi", "Bi", "Se", "Se", "Se", "Bi", "Bi", "Se", "Se", "Se", "Bi", "Bi", "Se", "Se", "Se", "Bi", "Bi", "Se", "Se", "Se", "Bi", "Bi", "Se", "Se", "Se", "Bi", "Bi", "Se", "Se", "Se", "Bi", "Bi", "Se", "Se", "Se", "Bi", "Bi", "Se", "Se", "Se", "Bi", "Bi", "Se", "Se", "Se", "Mo", "Mo", "Mo", "Mo", "Mo", "Mo", "Mo", "Mo", "Mo", "Mo", "Mo", "Mo", "Mo", "Mo", "Mo", "Mo", "Mo", "Mo", "Mo", "Mo", "Mo", "Mo", "Mo", "Mo", "Mo", "Mo", "Mo", "Mo", "Mo", "Mo", "Mo", "Mo", "Mo", "Mo", "Mo", "Mo", "Mo", "Mo", "Mo", "Mo", "Mo", "Mo", "Mo", "Mo", "Mo", "Mo", "Mo", "Mo", "Mo", "Mo", "Mo", "Mo", "Mo", "Mo", "Mo", "Mo", "Mo", "Mo", "Mo", "Mo", "Mo", "Mo", "Mo", "Mo", "Mo", "Mo", "Mo", "Mo", "Mo", "Mo", "Mo", "Mo", "Mo", "Mo", "Mo", "Mo", "Mo", "Mo", "Mo", "Mo", "Mo", "Mo", "Mo", "Mo", "Mo", "Mo", "Mo", "Mo", "Mo", "Mo", "Mo", "Mo", "Mo", "Mo", "Mo"], "positions_A": [[-10.974, 9.738, 24.314], [-7.404, 10.122, 18.18], [-11.176, 12.285, 21.922], [-10.377, 9.092, 17.81], [-8.953, 10.812, 25.967], [-13.041, 13.353, 24.432], [-11.553, 14.413, 20.125], [-12.978, 15.701, 22.141], [-11.79, 11.947, 17.77], [-11.01, 14.638, 25.952], [-15.158, 16.858, 24.536], [-12.952, 18.145, 20.858], [-15.153, 19.141, 22.316], [-14.701, 17.194, 17.734], [-13.133, 18.218, 25.895], [-6.949, 9.676, 24.407], [-2.874, 11.407, 20.029], [-6.95, 12.15, 22.467], [-5.26, 7.958, 17.794], [-4.851, 10.889, 25.842], [-8.943, 13.306, 24.407], [-6.109, 13.879, 20.556], [-8.943, 15.708, 22.705], [-8.652, 13.189, 17.762], [-7.006, 14.427, 25.956], [-10.989, 16.938, 24.293], [-8.294, 16.002, 20.064], [-10.985, 19.303, 22.232], [-11.14, 16.733, 17.8], [-8.952, 18.096, 25.944], [-2.73, 9.777, 24.298], [-0.044, 10.417, 20.358], [-2.783, 12.22, 22.625], [-1.958, 9.292, 17.726], [-0.597, 11.024, 25.904], [-4.952, 13.264, 24.301], [-1.853, 14.002, 18.384], [-4.869, 15.698, 22.295], [-4.85, 12.753, 17.7], [-2.721, 14.478, 25.964], [-6.863, 16.917, 24.379], [-5.783, 17.76, 20.555], [-6.83, 19.273, 22.522], [-5.839, 15.834, 17.771], [-4.706, 18.069, 25.991], [-11.762, 10.128, 15.927], [-8.973, 9.614, 15.764], [-6.326, 9.048, 15.766], [-3.617, 8.51, 15.87], [-13.316, 7.932, 15.796], [-10.632, 7.282, 16.074], [-7.775, 6.765, 15.77], [-5.146, 6.195, 15.906], [-2.287, 5.685, 15.815], [-12.089, 5.001, 15.775], [-9.386, 4.524, 15.769], [-6.637, 3.967, 15.762], [-3.948, 3.415, 15.874], [-1.178, 2.814, 15.824], [-10.939, 2.255, 15.85], [-8.151, 1.719, 15.84], [-5.46, 1.134, 15.871], [-2.755, 0.532, 15.737], [-0.067, 0.042, 15.732], [-10.269, 0.847, 13.609], [-7.553, 0.282, 13.609], [-6.901, 10.446, 13.609], [-4.184, 9.882, 13.609], [-13.856, 9.317, 13.609], [-11.139, 8.752, 13.609], [-8.422, 8.188, 13.609], [-5.705, 7.623, 13.609], [-2.988, 7.058, 13.609], [-12.66, 6.494, 13.609], [-9.943, 5.929, 13.609], [-7.227, 5.364, 13.609], [-4.51, 4.8, 13.609], [-1.793, 4.235, 13.609], [-11.465, 3.67, 13.609], [-8.748, 3.106, 13.609], [-6.031, 2.541, 13.609], [-3.314, 1.976, 13.609], [-0.598, 1.412, 13.609], [-10.867, 2.259, 11.374], [-8.15, 1.694, 11.374], [-5.434, 1.129, 11.374], [-2.717, 0.565, 11.374], [0.0, 0.0, 11.374], [-11.736, 10.164, 11.374], [-9.02, 9.599, 11.374], [-6.303, 9.035, 11.374], [-3.586, 8.47, 11.374], [-13.258, 7.905, 11.374], [-10.541, 7.341, 11.374], [-7.824, 6.776, 11.374], [-5.108, 6.211, 11.374], [-2.391, 5.647, 11.374], [-12.062, 5.082, 11.374], [-9.346, 4.517, 11.374], [-6.629, 3.953, 11.374], [-3.912, 3.388, 11.374], [-1.195, 2.823, 11.374], [-11.465, 3.67, 9.116], [-8.748, 3.106, 9.116], [-6.031, 2.541, 9.116], [-3.314, 1.976, 9.116], [-0.598, 1.412, 9.116], [-10.269, 0.847, 9.116], [-7.553, 0.282, 9.116], [-6.901, 10.446, 9.116], [-4.184, 9.882, 9.116], [-13.856, 9.317, 9.116], [-11.139, 8.752, 9.116], [-8.422, 8.188, 9.116], [-5.705, 7.623, 9.116], [-2.988, 7.058, 9.116], [-12.66, 6.494, 9.116], [-9.943, 5.929, 9.116], [-7.227, 5.364, 9.116], [-4.51, 4.8, 9.116], [-1.793, 4.235, 9.116], [-12.062, 5.082, 7.0], [-9.346, 4.517, 7.0], [-6.629, 3.953, 7.0], [-3.912, 3.388, 7.0], [-1.195, 2.823, 7.0], [-10.867, 2.259, 7.0], [-8.15, 1.694, 7.0], [-5.434, 1.129, 7.0], [-2.717, 0.565, 7.0], [-2.065, 10.729, 7.0], [-11.736, 10.164, 7.0], [-9.02, 9.599, 7.0], [-6.303, 9.035, 7.0], [-3.586, 8.47, 7.0], [-13.258, 7.905, 7.0], [-10.541, 7.341, 7.0], [-7.824, 6.776, 7.0], [-5.108, 6.211, 7.0], [-2.391, 5.647, 7.0]]}, "structure_after_dft": {"cell_A": [[-2.065, 10.729, 0.0], [-12.388, 0.0, 0.0], [0.0, 0.0, 32.991]], "symbols": ["Bi", "Bi", "Se", "Se", "Se", "Bi", "Bi", "Se", "Se", "Se", "Bi", "Bi", "Se", "Se", "Se", "Bi", "Bi", "Se", "Se", "Se", "Bi", "Bi", "Se", "Se", "Se", "Bi", "Bi", "Se", "Se", "Se", "Bi", "Bi", "Se", "Se", "Se", "Bi", "Bi", "Se", "Se", "Se", "Bi", "Bi", "Se", "Se", "Se", "Mo", "Mo", "Mo", "Mo", "Mo", "Mo", "Mo", "Mo", "Mo", "Mo", "Mo", "Mo", "Mo", "Mo", "Mo", "Mo", "Mo", "Mo", "Mo", "Mo", "Mo", "Mo", "Mo", "Mo", "Mo", "Mo", "Mo", "Mo", "Mo", "Mo", "Mo", "Mo", "Mo", "Mo", "Mo", "Mo", "Mo", "Mo", "Mo", "Mo", "Mo", "Mo", "Mo", "Mo", "Mo", "Mo", "Mo", "Mo", "Mo", "Mo", "Mo", "Mo", "Mo", "Mo", "Mo", "Mo", "Mo", "Mo", "Mo", "Mo", "Mo", "Mo", "Mo", "Mo", "Mo", "Mo", "Mo", "Mo", "Mo", "Mo", "Mo", "Mo", "Mo", "Mo", "Mo", "Mo", "Mo", "Mo", "Mo", "Mo", "Mo", "Mo", "Mo", "Mo", "Mo", "Mo", "Mo", "Mo", "Mo", "Mo", "Mo", "Mo", "Mo", "Mo", "Mo"], "positions_A": [[-11.598, 9.815, 24.21], [-7.227, 10.317, 18.143], [-11.7, 12.202, 22.34], [-10.353, 9.078, 17.86], [-9.514, 10.986, 25.792], [-13.648, 13.322, 24.356], [-11.812, 15.112, 20.375], [-13.763, 15.702, 22.309], [-11.756, 11.952, 17.801], [-11.582, 14.63, 25.844], [-15.736, 16.948, 24.525], [-13.179, 17.836, 20.634], [-15.769, 19.322, 22.354], [-14.723, 17.156, 17.74], [-13.671, 18.18, 25.92], [-7.495, 9.831, 24.302], [-2.933, 11.346, 19.912], [-7.528, 12.262, 22.326], [-5.299, 7.915, 17.752], [-5.478, 11.0, 25.811], [-9.519, 13.43, 24.219], [-6.286, 13.878, 20.57], [-9.614, 15.81, 22.38], [-8.553, 13.231, 17.769], [-7.567, 14.628, 25.82], [-11.675, 17.005, 24.287], [-8.394, 16.002, 19.903], [-11.622, 19.318, 22.278], [-11.092, 16.766, 17.722], [-9.524, 18.201, 25.791], [-3.319, 9.882, 24.037], [-0.161, 10.364, 20.52], [-3.364, 12.317, 22.448], [-1.999, 9.243, 17.765], [-1.288, 10.988, 25.822], [-5.524, 13.354, 24.363], [-1.742, 13.992, 18.29], [-5.243, 15.803, 22.266], [-4.76, 12.779, 17.721], [-3.404, 14.572, 25.93], [-7.477, 17.048, 24.213], [-6.032, 17.909, 20.571], [-7.474, 19.398, 22.274], [-5.82, 15.832, 17.817], [-5.444, 18.174, 25.838], [-11.666, 10.143, 15.954], [-8.956, 9.62, 15.808], [-6.299, 9.04, 15.759], [-3.602, 8.495, 15.829], [-13.304, 7.926, 15.814], [-10.607, 7.331, 16.037], [-7.744, 6.779, 15.726], [-5.088, 6.161, 15.89], [-2.301, 5.693, 15.822], [-12.105, 5.035, 15.728], [-9.388, 4.535, 15.738], [-6.656, 3.959, 15.736], [-3.905, 3.438, 15.894], [-1.171, 2.816, 15.804], [-10.867, 2.228, 15.816], [-8.128, 1.73, 15.834], [-5.493, 1.126, 15.798], [-2.768, 0.566, 15.746], [-0.04, -0.015, 15.715], [-10.269, 0.847, 13.61], [-7.553, 0.282, 13.61], [-6.901, 10.446, 13.61], [-4.184, 9.882, 13.61], [-13.856, 9.317, 13.61], [-11.139, 8.752, 13.61], [-8.422, 8.188, 13.61], [-5.705, 7.623, 13.61], [-2.988, 7.058, 13.61], [-12.66, 6.494, 13.61], [-9.943, 5.929, 13.61], [-7.227, 5.364, 13.61], [-4.51, 4.8, 13.61], [-1.793, 4.235, 13.61], [-11.465, 3.67, 13.61], [-8.748, 3.106, 13.61], [-6.031, 2.541, 13.61], [-3.314, 1.976, 13.61], [-0.598, 1.412, 13.61], [-10.867, 2.259, 11.399], [-8.15, 1.694, 11.399], [-5.434, 1.129, 11.399], [-2.717, 0.565, 11.399], [0.0, 0.0, 11.399], [-11.736, 10.164, 11.399], [-9.02, 9.599, 11.399], [-6.303, 9.035, 11.399], [-3.586, 8.47, 11.399], [-13.258, 7.905, 11.399], [-10.541, 7.341, 11.399], [-7.824, 6.776, 11.399], [-5.108, 6.211, 11.399], [-2.391, 5.647, 11.399], [-12.062, 5.082, 11.399], [-9.346, 4.517, 11.399], [-6.629, 3.953, 11.399], [-3.912, 3.388, 11.399], [-1.195, 2.823, 11.399], [-11.465, 3.67, 9.166], [-8.748, 3.106, 9.166], [-6.031, 2.541, 9.166], [-3.314, 1.976, 9.166], [-0.598, 1.412, 9.166], [-10.269, 0.847, 9.166], [-7.553, 0.282, 9.166], [-6.901, 10.446, 9.166], [-4.184, 9.882, 9.166], [-13.856, 9.317, 9.166], [-11.139, 8.752, 9.166], [-8.422, 8.188, 9.166], [-5.705, 7.623, 9.166], [-2.988, 7.058, 9.166], [-12.66, 6.494, 9.166], [-9.943, 5.929, 9.166], [-7.227, 5.364, 9.166], [-4.51, 4.8, 9.166], [-1.793, 4.235, 9.166], [-12.062, 5.082, 7.053], [-9.346, 4.517, 7.053], [-6.629, 3.953, 7.053], [-3.912, 3.388, 7.053], [-1.195, 2.823, 7.053], [-10.867, 2.259, 7.053], [-8.15, 1.694, 7.053], [-5.434, 1.129, 7.053], [-2.717, 0.565, 7.053], [-2.065, 10.729, 7.053], [-11.736, 10.164, 7.053], [-9.02, 9.599, 7.053], [-6.303, 9.035, 7.053], [-3.586, 8.47, 7.053], [-13.258, 7.905, 7.053], [-10.541, 7.341, 7.053], [-7.824, 6.776, 7.053], [-5.108, 6.211, 7.053], [-2.391, 5.647, 7.053]]}}], "notes_on_the_results": {"notes": ["in the slab's own method the sheet's conduction edge lies at −0.05 eV from the Fermi level, so with 0.1 eV of smearing electrons enter that band and hold the Fermi level there; the electron barrier uses HSE06's edge with its spin–orbit shift, which lies at −0.51 eV from that one", "a negative electron barrier means that there is none, and its size is overstated, by up to 0.51 eV, since in the slab's own method, which has no spin–orbit coupling, that band begins to fill so much later", "a bond in the sheet has changed by over 10%, so the barriers only say where the free sheet's edges would lie"]}, "run_times": ["starting structure from the learned potential PET-MAD, 2 runs (121 to 140 atoms): 157 to 213 s each on 16 vCPUs (AMD EPYC).", "r²SCAN+rVV10 relaxation in our DFT code, 4 runs (121 to 140 atoms): 415 to 3,880 s each on 60 vCPUs (AMD EPYC).", "r²SCAN+rVV10 single point in our DFT code, 2 runs (121 to 140 atoms): 406 to 480 s each on 60 vCPUs (AMD EPYC, Intel Xeon).", "r²SCAN+rVV10 single points on the whole and its two parts in our DFT code, 2 runs (121 to 140 atoms): 244 to 888 s each on 60 vCPUs (AMD EPYC, Intel Xeon).", "HSE06 run on the free sheet of Bi₂Se₃ for its spin–orbit shifts, without the coupling, started from r²SCAN, in our DFT code (5 atoms): 58 s on 16 vCPUs (Intel Xeon).", "HSE06 run on the free sheet of Bi₂Se₃ for its spin–orbit shifts, with the coupling, started from r²SCAN, in our DFT code (5 atoms): 725 s on 16 vCPUs (Intel Xeon)."]}